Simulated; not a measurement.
{"property": "adsorption energy", "adsorbate": "Cl", "adsorbate_name": "chlorine atom", "adsorbate_formula": "Cl", "surface": "bare CoSi₂(111), ending in a Si–Co–Si trilayer", "series": ["Adsorption of single atoms on bare CoSi₂(111), ending in a Si–Co–Si trilayer, changing the element", "Adsorption of Cl on bare silicides and aluminides, changing the compound"], "definition": "The energy of the slab with one adsorbate, less those of the relaxed clean slab and the free adsorbate, so that a negative one means binding. It has no zero-point, thermal or spin–orbit term.", "method": "Plane-wave PAW DFT, with a dipole correction and Gaussian smearing of 0.2 eV, extrapolated to none. r²SCAN+rVV10 relaxed the slabs at a cutoff of 570 eV with a shifted 3×3 mesh. rev-vdW-DF2, vdW-DF2 and RPBE each relaxed the lowest structure and its references again, with no search of its own (so a looser form may be lower in it) and with the slab scaled to its own lattice, at 510 eV (570 for vdW-DF2). The free adsorbate is in a box, at Γ with 0.01 eV of smearing. The DFT code's cutoffs are the middle of a smooth edge, and its single points have its search for lower electronic states. The slab's runs have no spin, and that with the adsorbate was tested for a magnetic state.", "slab": "The slab was cut from the bulk crystal, with 3 Si–Co–Si trilayers. The lowest is held at the bulk's places. Its cell has 54 Si and 27 Co, and one adsorbate on one side, which is 0.91 per nm².", "search": "The learned potential PET-MAD with D3 and another learned potential proposed poses from 128 starts and 8 further moves. DFT took a few steps in 8 trials, and went on to relax 2. The search didn't look for reactions with the surface or for sites beneath it, which may lie lower. Starts were put in contact, so a barrier may lie between the gas and a structure here.", "known_errors": "This sort of face wasn't checked against measurements. On others r²SCAN+rVV10 mostly bound small adsorbates too strongly, with mean errors of 23% for atoms, radicals and CO on bare metals, 31% for other molecules there and 41% on bare conducting compounds. Against the RPA on its own structures, on Cu, Ru, Mo and TiN, r²SCAN+rVV10 bound molecules more strongly by 0.42 eV on average (44%, in 38 cases), and atoms and radicals by 0.45 eV (12%, in 17). rev-vdW-DF2 did so by 21% and 13%. In 70 random cases, two searches that were at least as thorough as this one differed by over 0.05 eV in five (by up to 1.2 eV, or about 50%), and in a sixth only one of them found a minimum with the molecule whole. So a lower structure is missed in a few per cent or more. In 25 cases, 1.3 to 2 times the area moved the energy by 0.02 eV on average (1%), and 0.19 at most. On ten metallic faces two more held layers moved CO's and O's energies by 0.06 eV on average (2%), and by 0.13 at most.", "adsorption_energy_eV": {"r²SCAN+rVV10": -3.45, "rev-vdW-DF2": -3.3, "vdW-DF2": -2.92, "RPBE": -2.87}, "the_same_from_half_of_Cl2_eV": {"r²SCAN+rVV10": -2.14, "rev-vdW-DF2": -1.88, "vdW-DF2": -1.78, "RPBE": -1.57}, "in_r²SCAN+rVV10": {"geometry": {"about": "A bond here is a distance within 0.4 Å of the sum of two covalent radii, or 0.3 Å with H.", "binding": "It is bonded to 1 Co and 1 Si of the surface.", "bonds_to_the_surface": {"adsorbate Cl to surface Si": {"ang": [2.16], "bond_index_ICOBI": [0.67]}, "adsorbate Cl to surface Co": {"ang": [2.39], "bond_index_ICOBI": [0.2]}}, "height_of_its_lowest_Cl_over_the_outermost_Si_ang": 1.69, "largest_move_in_the_slab_but_for_H_ang": {"Co": 0.18}, "shortest_distance_to_its_periodic_images_ang": 11.26}, "parts_of_the_energy_eV": {"straining_the_slab": 0.19, "joining_the_two_in_those_shapes": -3.64}, "rVV10's_term_within_the_whole_eV": -0.15, "bader_charges_e": {"net_on_the_adsorbate's_atoms": -0.68, "at_its_closest_bonds_before_and_after": {"surface Si": [0.41, 0.91], "surface Co": [-1.02, -0.69]}}, "work_function_clean_and_covered_eV": [5.33, 5.22], "d_band_centre_of_the_clean_site_from_the_fermi_level_eV": {"Co": -1.28}, "moments_muB": {"free_adsorbate": 1.0, "clean_slab": 0.0, "slab_with_the_adsorbate": 0.0, "of_which_on_the_adsorbate_by_hirshfeld": 0.0}, "vibrations": {"about": "Harmonic and unscaled. The slab is fixed but for atoms bonded to the adsorbate (unless 6.5 or more times as heavy as their partner), so some modes are partly the slab's. The zero-point change is with all of it fixed. The adsorbed list has only modes with over 12% of their kinetic energy on the adsorbate. Modes against the surface are rough, and those under 100 cm⁻¹ aren't listed.", "adsorbed_per_cm": [453], "change_of_zero_point_energy_on_adsorption_eV": 0.03}, "other_relaxed_structures": [{"binding": "It is bonded to 1 Si of the surface.", "closest_bonds": ["adsorbate Cl to surface Si, 2.08 Å"], "energy_from_the_same_zero_eV": -3.35}], "structure": {"about": "In Å, from the slab's nearest atom, with z along the outward normal.", "cell_ang": [[11.259, 0.0, 0.0], [-5.629, 9.75, 0.0], [0.0, 0.0, 25.0]], "adsorbate": ["Cl -1.10 0.64 1.75"], "nearest_atoms_of_the_slab": ["Si 0.00 0.00 0.00", "Co -1.99 1.15 -0.41", "Si -1.98 3.40 0.06", "Si -3.94 0.02 0.06", "Si -0.10 2.21 -1.35", "Si -1.96 -1.02 -1.35", "Co 1.80 1.12 -0.66", "Co -0.07 -2.12 -0.66", "Si 1.80 3.29 0.04", "Si -1.95 -3.21 0.04"]}}, "as_the_other_functionals_relaxed_it": {"rev-vdW-DF2": {"lattice_longer_by_percent": 0.8, "bond_from_its_Cl_to_Si_ang": 2.2}, "vdW-DF2": {"lattice_longer_by_percent": 3.1, "binding": "It is bonded to 1 Si of the surface.", "bond_from_its_Cl_to_Si_ang": 2.14}, "RPBE": {"lattice_longer_by_percent": 1.6, "bond_from_its_Cl_to_Si_ang": 2.19}}, "orbital_levels_from_the_vacuum_eV": {"about": "An empty level within 1.2 eV of the vacuum is left out.", "r²SCAN+rVV10": {"free_adsorbate": {"highest_filled": -8.41, "lowest_empty": -7.13}}}, "runs_below": "They are those on the slab with its adsorbate, and any that ran out of memory. The references' had like inputs, and are left out with their warnings. The first steps were stopped after six on purpose, which the DFT code can call a failure.", "run_times": ["relaxations with a learned potential, and not DFT (82 atoms): 9 s on one shared H100.", "search for poses with the learned potential PET-MAD-S 1.6.0 and D3 (82 atoms): 545 s on 16 vCPUs (AMD EPYC).", "r²SCAN+rVV10 first steps from several poses in the DFT code, 2 runs (82 atoms): 1,092 to 1,122 s each on 8 vCPUs (AMD EPYC).", "r²SCAN+rVV10 forces at displaced structures, for vibrations, in the DFT code, 2 runs (82 atoms): 1,805 to 3,859 s each on 8 vCPUs (AMD EPYC, Intel Xeon).", "r²SCAN+rVV10 single point (82 atoms): 645 s on 16 vCPUs (AMD EPYC).", "r²SCAN+rVV10 single point (82 atoms): 239 s on 8 vCPUs (AMD EPYC).", "rev-vdW-DF2 relaxation (82 atoms): 167 s on 8 vCPUs (AMD EPYC).", "rev-vdW-DF2 single point (82 atoms): 93 s on 8 vCPUs (AMD EPYC).", "vdW-DF2 relaxation (82 atoms): 435 s on 8 vCPUs (AMD EPYC).", "vdW-DF2 single point (82 atoms): 95 s on 8 vCPUs (AMD EPYC).", "RPBE relaxation (82 atoms): 120 s on 8 vCPUs (AMD EPYC).", "RPBE single point (82 atoms): 70 s on 8 vCPUs (AMD EPYC)."]}